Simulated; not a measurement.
{"material": "amorphous Hf₉₂Te₈ oxide", "family": "optical oxide films and glasses", "design": {"base": "Hf", "second": "Te", "second_percent": 8, "third": null, "third_percent": 0, "fourth": null, "fourth_percent": 0}, "nominal_atomic_percent": {"Hf": 30.67, "O": 66.67, "Te": 2.67}, "method": "One cell of this glass, which learned potentials quenched from the melt and DFT then relaxed. One cell's values scatter about the glass's. Springs kept the hot anions from pairing. So fast a quench leaves more disorder than a real glass has, and the composition may really crystallise or unmix. VASP then calculated the cells in r²SCAN+rVV10 at one k-point, without spin. A cell counts as relaxed if no force is over 0.15 eV/Å. A learned potential proposes how the ions follow a strain or a field, and directions in which it slides are pinned. That can leave one cell's modulus a fifth too high. The moduli are Voigt's averages, an upper bound. Neighbours are counted within 1.32 times the cation's usual distance to its three nearest anions, and their means are over the cations. The mean bond length averages each kind of bond's median. The formation energy is from the elements' crystals and molecules, whose runs had their own cutoff and k-meshes, with no correction. The electrons' responses are plain r²SCAN's. The spectrum is of independent electrons on a finer mesh, with the empty bands raised by HSE06's shift. Tauc's line is fitted where α is 30,000 to 200,000 per cm, and no gap is given where it ends well below the cells' lowest transitions. The index is at 633 nm, from ε∞ in a finite field, with that spectrum's dispersion.", "check_against_measurements": {"summary": "Against measurements on dense films and bulk glasses of oxides and oxynitrides, this method's mean error, and its root-mean-square error in a change, were: density 1% low and 5% (45 cases); Young's modulus 18% low and 21% (29 cases); index 1% high and 3% (34 cases); dielectric constant κ 3% low and 37% (76 cases); Tauc gap 13% low and 23% (31 cases, and 1 with no value). Over amorphous materials of all sorts, they were 1% high and 2% for 50 bond lengths, and 1% high and 13% for 53 coordination numbers. No formation energy or thermal conductivity was compared.", "properties": {"density": {"bar": "met", "least_change_taken_as_resolved": "12%"}, "Young's modulus": {"bar": "missed, with an error in a change of 21% (23% among films), against a bar of 11% and 64% for predicting no change", "least_change_taken_as_resolved": "26%"}, "refractive index": {"bar": "missed, with an error in a change of 4.1% among films, against a bar of 3.5% and 19% for predicting no change", "least_change_taken_as_resolved": "7%"}, "dielectric constant κ": {"bar": "missed, with an error in a change of 37% (45% among films), against a bar of 15% and 90% for predicting no change", "least_change_taken_as_resolved": "57%"}, "Tauc gap": {"bar": "missed, with an error in a change of 23%, against a bar of 9% and 39% for predicting no change", "least_change_taken_as_resolved": "26%"}, "mean bond length": {"bar": "missed, with an error in a change of 2.7% among films, against a bar of 2% and 22% for predicting no change", "least_change_taken_as_resolved": "4%"}, "mean coordination number": {"bar": "missed, with an error in a change of 13% (15% among films), against a bar of 10% and 69% for predicting no change", "least_change_taken_as_resolved": "17%"}}}, "atoms_in_the_cell": {"Hf": 30, "O": 66, "Te": 3}, "density_g_per_cm3": 8.823, "youngs_modulus_gpa": 105.621, "mean_coordination": 6.121, "mean_bond_length_angstrom": 2.098, "formation_energy_ev_per_atom": -3.474, "static_dielectric_constant": 17.39, "refractive_index": 2.072, "tauc_gap_ev": 4.679, "bulk_modulus_gpa": 105.363, "shear_modulus_gpa": 39.62, "electronic_dielectric_constant": 4.16, "hse06_gap_between_levels_at_gamma_ev": 4.437, "failures": [], "structure_from_the_learned_potential": {"cubic_cell_side_angstrom": 10.898, "positions_angstrom": {"Hf": [[0.677, 10.068, 1.796], [8.25, 4.824, 0.586], [6.475, 0.543, 4.676], [0.204, 2.34, 4.728], [7.023, 6.479, 8.677], [6.211, 0.163, 10.184], [10.04, 5.073, 3.935], [3.975, 0.76, 7.536], [9.2, 8.746, 10.367], [2.295, 3.838, 8.96], [3.359, 0.552, 3.421], [10.033, 7.386, 6.568], [4.697, 6.659, 3.133], [3.416, 1.62, 0.145], [8.965, 7.605, 2.803], [6.516, 9.557, 2.124], [4.995, 5.341, 10.784], [10.471, 5.776, 9.308], [2.214, 5.858, 5.565], [2.497, 7.227, 8.409], [10.609, 2.646, 10.814], [7.524, 9.993, 7.395], [5.722, 2.711, 2.174], [8.811, 1.329, 2.211], [3.564, 8.749, 0.726], [6.841, 7.629, 5.446], [9.744, 10.313, 5.123], [1.009, 6.265, 1.094], [2.077, 9.675, 5.744], [2.766, 3.879, 3.205]], "O": [[5.039, 5.959, 8.92], [1.102, 4.255, 4.517], [2.777, 2.319, 7.809], [8.029, 0.57, 5.946], [7.556, 0.199, 0.991], [10.789, 6.575, 2.733], [5.021, 2.251, 4.255], [6.902, 7.843, 3.328], [3.649, 2.29, 2.086], [7.803, 9.93, 9.426], [3.466, 4.109, 5.331], [0.533, 7.366, 8.146], [2.683, 7.726, 6.345], [5.975, 0.181, 8.054], [9.968, 0.941, 3.869], [1.66, 2.224, 10.403], [10.203, 7.047, 0.042], [2.772, 10.764, 1.256], [6.348, 4.116, 0.855], [0.32, 6.305, 5.376], [6.189, 9.606, 5.494], [8.781, 6.73, 4.779], [4.071, 6.67, 1.02], [5.251, 6.536, 5.039], [8.146, 8.5, 1.176], [5.48, 9.55, 0.307], [10.411, 4.683, 0.364], [5.356, 0.243, 2.879], [3.329, 8.37, 9.727], [5.512, 1.708, 0.412], [9.742, 1.604, 9.328], [1.88, 4.577, 1.658], [10.736, 9.747, 0.005], [4.791, 4.541, 2.853], [5.362, 2.322, 6.792], [7.835, 10.475, 3.501], [8.587, 8.79, 6.005], [10.737, 1.069, 1.344], [8.676, 2.802, 0.767], [4.12, 0.484, 9.599], [1.686, 8.226, 1.329], [2.575, 10.232, 7.553], [3.815, 3.7, 10.341], [6.591, 8.067, 7.502], [10.179, 9.279, 3.096], [2.003, 2.0, 3.865], [9.97, 5.335, 7.3], [9.698, 10.483, 7.476], [7.338, 5.458, 6.934], [1.717, 5.935, 9.969], [0.309, 3.845, 9.048], [10.422, 2.44, 6.76], [6.873, 6.333, 10.738], [4.578, 8.626, 2.578], [1.949, 10.054, 3.639], [2.86, 6.193, 3.667], [7.312, 2.202, 3.278], [8.508, 5.606, 2.402], [2.53, 5.325, 7.541], [10.15, 3.263, 3.096], [9.003, 3.889, 5.272], [0.209, 8.863, 5.719], [8.505, 4.958, 9.399], [3.766, 0.132, 5.383], [0.641, 0.435, 5.769], [8.957, 7.491, 8.638]], "Te": [[5.297, 3.684, 5.515], [8.68, 3.955, 7.123], [0.034, 0.962, 7.939]]}}, "structure_relaxed_by_dft": {"cubic_cell_side_angstrom": 10.854, "positions_angstrom": {"Hf": [[0.685, 10.026, 1.802], [8.21, 4.806, 0.573], [6.458, 0.56, 4.673], [0.218, 2.315, 4.728], [6.968, 6.448, 8.634], [6.189, 0.178, 10.13], [9.975, 5.034, 3.926], [3.959, 0.761, 7.496], [9.165, 8.722, 10.32], [2.273, 3.818, 8.916], [3.358, 0.541, 3.398], [9.991, 7.359, 6.547], [4.677, 6.654, 3.118], [3.411, 1.629, 0.137], [8.917, 7.564, 2.794], [6.494, 9.536, 2.113], [4.96, 5.32, 10.749], [10.432, 5.767, 9.263], [2.196, 5.832, 5.532], [2.518, 7.189, 8.372], [10.57, 2.643, 10.774], [7.5, 9.95, 7.363], [5.717, 2.689, 2.171], [8.804, 1.337, 2.218], [3.55, 8.734, 0.727], [6.805, 7.583, 5.423], [9.701, 10.252, 5.085], [1.004, 6.233, 1.097], [2.077, 9.629, 5.718], [2.759, 3.859, 3.193]], "O": [[4.97, 5.95, 8.877], [1.085, 4.223, 4.502], [2.742, 2.306, 7.745], [8.029, 0.58, 5.915], [7.53, 0.216, 0.987], [10.733, 6.531, 2.722], [5.012, 2.268, 4.253], [6.843, 7.794, 3.307], [3.652, 2.284, 2.082], [7.747, 9.874, 9.391], [3.456, 4.101, 5.302], [0.538, 7.331, 8.112], [2.677, 7.691, 6.312], [5.968, 0.216, 7.994], [9.998, 0.9, 3.828], [1.652, 2.213, 10.339], [10.158, 7.029, 0.042], [2.765, 10.733, 1.259], [6.316, 4.096, 0.836], [0.303, 6.279, 5.338], [6.171, 9.573, 5.466], [8.721, 6.691, 4.766], [4.054, 6.665, 1.03], [5.194, 6.499, 5.039], [8.114, 8.474, 1.174], [5.455, 9.521, 0.309], [10.374, 4.684, 0.366], [5.363, 0.287, 2.857], [3.334, 8.348, 9.686], [5.496, 1.715, 0.398], [9.702, 1.587, 9.294], [1.867, 4.524, 1.632], [10.703, 9.712, 10.85], [4.789, 4.537, 2.836], [5.338, 2.379, 6.796], [7.825, 10.43, 3.494], [8.542, 8.747, 5.965], [10.711, 1.068, 1.329], [8.644, 2.796, 0.763], [4.107, 0.477, 9.551], [1.669, 8.201, 1.328], [2.557, 10.189, 7.531], [3.802, 3.678, 10.287], [6.55, 8.034, 7.468], [10.14, 9.22, 3.083], [2.009, 1.98, 3.853], [9.914, 5.301, 7.264], [9.66, 10.402, 7.472], [7.284, 5.402, 6.91], [1.726, 5.906, 9.929], [0.287, 3.834, 9.006], [10.388, 2.412, 6.76], [6.827, 6.324, 10.692], [4.54, 8.634, 2.591], [1.934, 10.01, 3.632], [2.83, 6.159, 3.624], [7.302, 2.195, 3.289], [8.462, 5.569, 2.397], [2.511, 5.286, 7.496], [10.097, 3.218, 3.082], [8.951, 3.842, 5.266], [0.214, 8.821, 5.696], [8.455, 4.94, 9.353], [3.78, 0.133, 5.365], [0.642, 0.428, 5.771], [8.909, 7.457, 8.594]], "Te": [[5.285, 3.706, 5.494], [8.643, 3.914, 7.117], [0.041, 0.928, 7.927]]}}, "run_times": ["melt and quench on the learned potential PET-MAD-S 1.6 (with VASP's single points, to correct its pressure), 6 runs (99 to 102 atoms): 5,348 to 7,030 s each on 4 vCPUs (AMD EPYC, Intel Xeon).", "r²SCAN+rVV10 relaxation in VASP, 6 runs (99 to 102 atoms): 356 to 1,684 s each on 16 vCPUs (AMD EPYC, Intel Xeon).", "r²SCAN response to a field in VASP, 4 runs (99 to 102 atoms): 1,382 to 2,427 s each on 16 vCPUs (AMD EPYC).", "r²SCAN+rVV10 force constants in VASP, 4 runs (99 to 102 atoms): 652 to 1,104 s each on 16 vCPUs (AMD EPYC, Intel Xeon).", "r²SCAN+rVV10 elastic constants in VASP, 6 runs (99 to 102 atoms): 853 to 1,842 s each on 16 vCPUs (AMD EPYC, Intel Xeon).", "HSE06 levels in VASP, 4 runs (99 to 102 atoms): 235 to 394 s each on 16 vCPUs (AMD EPYC).", "r²SCAN optical spectrum in VASP, 4 runs (99 to 102 atoms): 587 to 990 s each on 16 vCPUs (AMD EPYC, Intel Xeon)."]}